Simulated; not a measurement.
{"formula": "NbRhB3", "space_group": "Cmcm", "property": "electric field gradients and quadrupole couplings", "method": {"name": "r²SCAN", "program": "dft", "known_error": "In our tests on 74 crystals, 83 quadrupole couplings of various elements lay typically 10% from the measured ones, and within 25% four times in five, though small ones can be far off."}, "notes": ["The gradients are for atoms at rest. Vzz is the tensor's principal value of largest size. A coupling is the size of eQVzz/h, for the isotope's tabulated quadrupole moment Q (Stone, IAEA, INDC(NDS)-0833, 2021). A site's number counts its element's sites in the structure's order."], "caution": "Some of these results are doubtful; see the notes after them.", "structure": {"cell": {"a": 3.291, "b": 18.32, "c": 3.125}, "sites": [["Nb", "4c", 0, 0.0735, 0.25], ["Rh", "4c", 0, 0.7966, 0.25], ["B", "4c", 0, 0.3759, 0.25], ["B", "4c", 0, 0.4753, 0.25], ["B", "4c", 0, 0.6771, 0.25]], "relaxed_in": "r²SCAN", "starting_structure": "a guess, made by putting other elements into another crystal's structure, and relaxing or resizing it with learned potentials"}, "values": {"sites": {"Nb": {"Vzz_1e21_V_per_m2": 4.29, "asymmetry": 0.35, "isotope": "93Nb", "quadrupole_coupling_size_MHz": 33.2, "highest_NQR_line_MHz": 5.48}, "Rh": {"Vzz_1e21_V_per_m2": 4.31, "asymmetry": 0.05}, "B1": {"Vzz_1e21_V_per_m2": 0.25, "asymmetry": 0.14, "Vzz_axis": "along b (towards a neighbouring B)", "isotope": "11B", "quadrupole_coupling_size_MHz": 0.244, "highest_NQR_line_MHz": 0.122}, "B2": {"Vzz_1e21_V_per_m2": -0.01}, "B3": {"Vzz_1e21_V_per_m2": 0.28, "asymmetry": 0.71, "Vzz_axis": "along a", "isotope": "11B", "quadrupole_coupling_size_MHz": 0.273, "highest_NQR_line_MHz": 0.147}}}, "ground_state": {"method": "r²SCAN", "program": "dft", "energy_above_hull_meV_per_atom": 0, "magnetic_order": "none"}, "notes_on_the_results": {"notes": ["By Löwdin's projections, B1's p orbital along the axis of Vzz holds 0.82 electrons, and the two across it 0.89 each on average; B2's p orbital along the axis of Vzz holds 0.84 electrons, and the two across it 0.87 each on average; B3's p orbital along the axis of Vzz holds 0.85 electrons, and the two across it 0.85 each on average. These counts move charge from anions to cations, so they compare only between sites with like neighbours, and to about 0.03 electron. In our tests an imbalance of under 0.2 electron followed the gradient poorly.", "At Nb and Rh, a coarser mesh of k-points may change the gradient by up to a quarter, or by 0.04 × 10²¹ V/m² where it is small.", "At B2 the asymmetry comes out as 0.65, with Vzz along b (towards a neighbouring B), and 11B's coupling and highest NQR line as 0.01 and 0.005 MHz. Only Vzz is given as a value, and it shows only that the gradient is near zero, since in a metal so small a one may be mostly the k-mesh's noise."]}, "run_times": {"this_property": ["r²SCAN single point with electric field gradients, 2 runs (10 atoms): 11 s (1,920 k-points) and 22 s (4,104 k-points) on 16 vCPUs (AMD EPYC).", "r²SCAN single point (10 atoms, 900 k-points): 24 s on 4 vCPUs (AMD EPYC).", "Together these used 10 vCPU-minutes."]}}